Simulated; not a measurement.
{"formula": "Ca(ClO2)2", "space_group": "Ccce", "property": "lattice thermal conductivity", "of": {"temperature_K": 300}, "method": {"name": "the phonons' Boltzmann equation with three-phonon, four-phonon and isotope scattering, and wave-like tunnelling between branches, on forces from r²SCAN+rVV10", "program": "The DFT code, phono3py 4.13 and FourPhonon 1.3, with our own scripts for the force constants", "known_error": "In our test of r²SCAN+rVV10 near 300 K on 14 crystals of layers or chains, and none of molecules, it was typically a factor of 1.4 from the measured value, and mostly too high."}, "notes": ["The conductivity is a mean over directions, for the perfect lattice as it is at 0 K, whether or not that survives to this temperature.", "The force constants were fitted to the forces in 100 randomly displaced supercells, with Born charges found by perturbation theory with r²SCAN.", "Across weak bonds the value is the least sure: in three layered crystals, other random supercells moved it by 11 to 24%, and the ratio of the best direction to the worst by up to 37%.", "The strongest bonds set the cubic forces' share, which says little of a loosely held atom.", "The carriers' medians are weighted by the heat that each mode carries, and that of the free path needn't be the product of the other two. These medians follow whichever modes still carry the heat, so more scattering can raise them.", "The carriers' speed along a direction is only its part that way, and the figures that name no direction are of the mean.", "Branches are counted from the lowest at each wavevector.", "The phonons' mesh has 486 wavevectors, and a listed mode's share of the heat is that of all its equivalent wavevectors together. The modes nearest Γ also stand for the longer waves that the mesh misses, so their shares, and those of the lowest frequencies, depend on the mesh.", "Tunnelling between branches is in the conductivity, and is left out of the shares of the heat and of the medians.", "Wavevectors q are in the reciprocal axes of the conventional cell. After ≡ comes the shortest equivalent one.", "The remaining notes are on the crystal's structure and ground state.", "The gap in r²SCAN+rVV10 is typically 20 to 30% too narrow, by our tests."], "values": {"conductivity_W_per_m_K": 4.1, "conductivity_by_axis_W_per_m_K": {"a": 6.1, "b": 1.3, "c": 5.0}, "isotopically_pure_conductivity_W_per_m_K": 4.2, "conductivity_in_100_nm_grains_W_per_m_K": 3.3, "conductivity_by_axis_within_one_100_nm_grain_W_per_m_K": {"a": 4.9, "b": 0.94, "c": 4.1}, "frequency_below_which_heat_is_carried_in_100_nm_grains_cm-1": {"50%": 80, "90%": 209}, "percent_of_heat_by_the_lowest_three_branches_in_100_nm_grains": 68, "lattice_thermal_diffusivity_mm2_per_s": 1.8, "isochoric_heat_capacity_MJ_per_m3_K": 2.32, "heat_carriers": {"median_free_path_nm": 16, "median_speed_km_per_s": 2.7, "median_lifetime_ps": 4.9, "percent_of_heat_capacity_that_carries_half_the_heat": 1.6}, "heat_carriers_along_the_best_direction": {"median_speed_km_per_s": 2.6, "median_lifetime_ps": 4.4, "percent_of_heat_capacity_that_carries_half_the_heat": 1.1}, "heat_carriers_along_the_worst_direction": {"median_speed_km_per_s": 1.8, "median_lifetime_ps": 14, "percent_of_heat_capacity_that_carries_half_the_heat": 0.19}, "frequency_below_which_heat_is_carried_cm-1": {"50%": 70, "90%": 200}, "percent_of_heat_by_frequency_cm-1": {"0 to 50": 31, "50 to 75": 23, "75 to 100": 17, "100 to 125": 8, "125 to 150": 4, "150 to 175": 3, "175 to 200": 2, "200 to 225": 4, "225 to 250": 3, "over 250": 3}, "percent_of_heat_by_branch": {"1": 17, "2": 28, "3": 29, "4": 5, "5": 1, "6": 1, "7 to 42": 19}, "modes_that_carry_the_most_heat": [{"branch": 3, "at": "q = (1/9, 0, 1/9)", "equivalent_wavevectors": 4, "frequency_cm-1": 58, "speed_km_per_s": 6.1, "lifetime_ps": 12, "percent_of_heat": 2.7}, {"branch": 2, "at": "q = (1/9, 0, 0)", "equivalent_wavevectors": 2, "frequency_cm-1": 28, "speed_km_per_s": 4.2, "lifetime_ps": 43, "percent_of_heat": 2.6}, {"branch": 3, "at": "q = (1/9, 1/3, 1/9)", "equivalent_wavevectors": 8, "frequency_cm-1": 64, "speed_km_per_s": 5.3, "lifetime_ps": 6.7, "percent_of_heat": 2.6}, {"branch": 2, "at": "q = (0, 0, 1/9)", "equivalent_wavevectors": 2, "frequency_cm-1": 27, "speed_km_per_s": 4.0, "lifetime_ps": 42, "percent_of_heat": 2.4}, {"branch": 3, "at": "q = (1/9, 0, 0)", "equivalent_wavevectors": 2, "frequency_cm-1": 38, "speed_km_per_s": 5.8, "lifetime_ps": 19, "percent_of_heat": 2.2}, {"branch": 3, "at": "q = (0, 0, 1/9)", "equivalent_wavevectors": 2, "frequency_cm-1": 36, "speed_km_per_s": 5.4, "lifetime_ps": 18, "percent_of_heat": 1.9}, {"branch": 2, "at": "q = (1/9, 1/3, 0)", "equivalent_wavevectors": 4, "frequency_cm-1": 34, "speed_km_per_s": 3.6, "lifetime_ps": 15, "percent_of_heat": 1.6}, {"branch": 3, "at": "q = (0, 1/3, 0)", "equivalent_wavevectors": 2, "frequency_cm-1": 31, "speed_km_per_s": 3.3, "lifetime_ps": 26, "percent_of_heat": 1.6}], "heat_capacity_weighted_anharmonic_linewidth_percent_of_frequency": 2.3, "cubic_forces_at_classical_thermal_displacements_percent_of_harmonic": 19, "four_phonon_percent_of_heat_carrying_phonons_scattering": 10, "tunnelling_percent_of_conductivity": 7}, "structure": {"origin_choice": 2, "cell": {"a": 5.709, "b": 12.113, "c": 5.67}, "sites": [["Ca", "4a", 0, 0.25, 0.25], ["Cl", "8f", 0, 0.5758, 0.25], ["O", "16i", 0.1619, 0.1498, 0.5909]], "relaxed_in": "r²SCAN+rVV10", "starting_structure": "a measured one from the Crystallography Open Database"}, "ground_state": {"method": "r²SCAN+rVV10", "program": "dft", "energy_above_hull_meV_per_atom": 232, "magnetic_order": "none"}, "notes_on_the_results": {"notes": ["The conductivity would be 12% higher without four-phonon scattering, and 1% lower in the relaxation-time approximation.", "Our own correction for the longest sound waves, which phono3py's mesh samples poorly, gives 11% of the conductivity.", "The grains' walls are taken to scatter every phonon. The conductivity in grains includes 0.29 W/(m K) of tunnelling, which was calculated again with the walls' scattering added to the modes' widths. The values by axis within one grain include tunnelling.", "Tunnelling isn't calculated again for the mean values without four-phonon scattering and with one isotope of each element, but is held at 0.29 W/(m K).", "By the fitted force constants, the lowest optical mode at Γ is 125 cm⁻¹, moving the atoms mostly along c, with 64% of its kinetic energy on Cl and 34% on O; and the lowest mode of the waves that double the cell, at the zone-boundary point q = (1, 0, 0) ≡ (0, 1, 0), is 44 cm⁻¹, moving the atoms mostly along c, with 40% of its kinetic energy on Cl, 35% on O and 25% on Ca. A mode can be low because its atoms are heavy, so these shares needn't show which atom is held most loosely.", "A separate calculation of its harmonic spectrum, by frozen waves, found no imaginary mode at its own wavevectors.", "The remaining notes are on the crystal's structure and ground state.", "Its volume ends 6% smaller than in the measured structure from which it began. The calculation leaves out thermal and zero-point expansion."]}, "run_times": {"this_property": ["Drawing of randomly displaced supercells: 2 s on 4 vCPUs (AMD EPYC).", "r²SCAN+rVV10 single point, 92 runs: from 4 s (56 atoms, 4 k-points) to 27 s (70 atoms, 6 k-points) on 16 vCPUs, summing to 16 min.", "r²SCAN+rVV10 single point, 12 runs: from 15 s (42 atoms, 4 k-points) to 24 s (42 atoms, 6 k-points) on 4 vCPUs (Intel Xeon), summing to 3.8 min.", "r²SCAN DFPT permittivity and Born charges with their ground state (14 atoms, 96 k-points, further k-points of its own for the field's response): 19 s on 16 vCPUs (Intel Xeon).", "phono3py and FourPhonon, phonon Boltzmann transport with three-phonon scattering and randomly sampled four-phonon processes, after a fit of force constants to given forces (14 atoms, 486 three-phonon q-points): 3.9 min on 16 vCPUs (AMD EPYC).", "Together these used 5.6 vCPU-hours."]}}